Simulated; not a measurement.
{"series": "Responses to fields and strains: Fluorite oxides with 2 Ho on cation sites and 1 anion vacancy, in a cell of 32 formula units, stress-free", "what_changes": "the host", "about": "These values are gathered from the members' own records, and the series may have further members that aren't given here. A pair of members is compared in the methods that have both. The methods disagree on it if two put it in opposite orders, each by more than any stated margin, and it's otherwise too close to tell if one is within that margin. Signs are counted likewise. A percentage is null where the mean size is within the margin. Agreement between methods doesn't show that they're right.", "quantities": [{"quantity": "the polar phase's mean static permittivity", "methods_and_checks": ["DFT, for one domain at 0 K, from structures that the learned potential PET-MAD proposed. Each functional has its own relaxations. Against measurements, the static permittivity of stress-free cells in r²SCAN+rVV10 had errors of −31 to +145% (8 values) in HfO2 and its alloys and −11 to +27% (6 values) in ZrO2 and its alloys."], "members": [{"member": "Hf0.5Zr0.5O2", "r²SCAN+rVV10": 22.8, "r²SCAN": 23.6, "PBEsol": 24.1, "LDA": 22.8, "HSE06": 22.7}, {"member": "HfO2", "r²SCAN+rVV10": 21.0, "r²SCAN": 21.7, "PBEsol": 22.3, "LDA": 21.2, "HSE06": 20.9}, {"member": "ZrO2", "r²SCAN+rVV10": 25.3, "r²SCAN": 26.0, "PBEsol": 26.5, "LDA": 25.0, "HSE06": 25.1}], "agreement": {"margin": 0.2, "all methods": {"on_each_member's_sign": {"agree": 3, "disagree": 0}, "on_each_pair's_order": {"agree": 3, "disagree": 0}}, "r²SCAN against r²SCAN+rVV10": {"on_each_member's_sign": {"agree": 3, "disagree": 0}, "on_each_pair's_order": {"agree": 3, "disagree": 0}, "mean_difference": 0.733, "mean_absolute_difference_as_percent_of_the_mean_size": 3.2, "mean_absolute_difference_in_changes_between_members_as_percent_of_their_mean_size": 2.3}, "PBEsol against r²SCAN+rVV10": {"on_each_member's_sign": {"agree": 3, "disagree": 0}, "on_each_pair's_order": {"agree": 3, "disagree": 0}, "mean_difference": 1.27, "mean_absolute_difference_as_percent_of_the_mean_size": 5.5, "mean_absolute_difference_in_changes_between_members_as_percent_of_their_mean_size": 2.3}, "LDA against r²SCAN+rVV10": {"on_each_member's_sign": {"agree": 3, "disagree": 0}, "on_each_pair's_order": {"agree": 3, "disagree": 0}, "mean_difference": -0.0333, "mean_absolute_difference_as_percent_of_the_mean_size": 0.7, "mean_absolute_difference_in_changes_between_members_as_percent_of_their_mean_size": 11.6}, "HSE06 against r²SCAN+rVV10": {"on_each_member's_sign": {"agree": 3, "disagree": 0}, "on_each_pair's_order": {"agree": 3, "disagree": 0}, "mean_difference": -0.133, "mean_absolute_difference_as_percent_of_the_mean_size": 0.6, "mean_absolute_difference_in_changes_between_members_as_percent_of_their_mean_size": 2.3}}}, {"quantity": "the polar phase's e33, in C/m²", "methods_and_checks": ["DFT, for one domain at 0 K, from structures that the learned potential PET-MAD proposed. Each functional has its own relaxations. Signs are for an axis along the polarisation, as counted from the fluorite structure. This quantity wasn't checked against measurements in HfO2 or ZrO2."], "members": [{"member": "Hf0.5Zr0.5O2", "r²SCAN+rVV10": -1.43, "r²SCAN": -1.26, "PBEsol": -1.33, "LDA": -1.52, "HSE06": -1.2}, {"member": "HfO2", "r²SCAN+rVV10": -1.35, "r²SCAN": -1.22, "PBEsol": -1.27, "LDA": -1.4, "HSE06": -1.21}, {"member": "ZrO2", "r²SCAN+rVV10": -1.52, "r²SCAN": -1.31, "PBEsol": -1.4, "LDA": -1.63, "HSE06": -1.22}], "agreement": {"margin": 0.015, "all methods": {"on_each_member's_sign": {"agree": 3, "disagree": 0}, "on_each_pair's_order": {"agree": 1, "disagree": 0, "too_close_to_tell": 2}}, "r²SCAN against r²SCAN+rVV10": {"on_each_member's_sign": {"agree": 3, "disagree": 0}, "on_each_pair's_order": {"agree": 3, "disagree": 0}, "mean_difference": 0.17, "mean_absolute_difference_as_percent_of_the_mean_size": 11.9, "mean_absolute_difference_in_changes_between_members_as_percent_of_their_mean_size": 47.1}, "PBEsol against r²SCAN+rVV10": {"on_each_member's_sign": {"agree": 3, "disagree": 0}, "on_each_pair's_order": {"agree": 3, "disagree": 0}, "mean_difference": 0.1, "mean_absolute_difference_as_percent_of_the_mean_size": 7.0, "mean_absolute_difference_in_changes_between_members_as_percent_of_their_mean_size": 23.5}, "LDA against r²SCAN+rVV10": {"on_each_member's_sign": {"agree": 3, "disagree": 0}, "on_each_pair's_order": {"agree": 3, "disagree": 0}, "mean_difference": -0.0833, "mean_absolute_difference_as_percent_of_the_mean_size": 5.8, "mean_absolute_difference_in_changes_between_members_as_percent_of_their_mean_size": 35.3}, "HSE06 against r²SCAN+rVV10": {"on_each_member's_sign": {"agree": 3, "disagree": 0}, "on_each_pair's_order": {"agree": 1, "disagree": 0, "too_close_to_tell": 2}, "mean_difference": 0.223, "mean_absolute_difference_as_percent_of_the_mean_size": 15.6, "mean_absolute_difference_in_changes_between_members_as_percent_of_their_mean_size": 94.1}}}, {"quantity": "the polar phase's d33 with its plane clamped, in pm/V", "methods_and_checks": ["DFT, for one domain at 0 K, from structures that the learned potential PET-MAD proposed. Each functional has its own relaxations. Signs are for an axis along the polarisation, as counted from the fluorite structure. This quantity wasn't checked against measurements in HfO2 or ZrO2."], "members": [{"member": "Hf0.5Zr0.5O2", "r²SCAN+rVV10": -3.82, "r²SCAN": -3.31, "PBEsol": -3.66, "LDA": -4.05, "HSE06": -3.08}, {"member": "HfO2", "r²SCAN+rVV10": -3.46, "r²SCAN": -3.1, "PBEsol": -3.38, "LDA": -3.61, "HSE06": -3.04}, {"member": "ZrO2", "r²SCAN+rVV10": -4.14, "r²SCAN": -3.53, "PBEsol": -3.92, "LDA": -4.41, "HSE06": -3.15}], "agreement": {"margin": 0.05, "all methods": {"on_each_member's_sign": {"agree": 3, "disagree": 0}, "on_each_pair's_order": {"agree": 2, "disagree": 0, "too_close_to_tell": 1}}, "r²SCAN against r²SCAN+rVV10": {"on_each_member's_sign": {"agree": 3, "disagree": 0}, "on_each_pair's_order": {"agree": 3, "disagree": 0}, "mean_difference": 0.493, "mean_absolute_difference_as_percent_of_the_mean_size": 13.0, "mean_absolute_difference_in_changes_between_members_as_percent_of_their_mean_size": 36.8}, "PBEsol against r²SCAN+rVV10": {"on_each_member's_sign": {"agree": 3, "disagree": 0}, "on_each_pair's_order": {"agree": 3, "disagree": 0}, "mean_difference": 0.153, "mean_absolute_difference_as_percent_of_the_mean_size": 4.0, "mean_absolute_difference_in_changes_between_members_as_percent_of_their_mean_size": 20.6}, "LDA against r²SCAN+rVV10": {"on_each_member's_sign": {"agree": 3, "disagree": 0}, "on_each_pair's_order": {"agree": 3, "disagree": 0}, "mean_difference": -0.217, "mean_absolute_difference_as_percent_of_the_mean_size": 5.7, "mean_absolute_difference_in_changes_between_members_as_percent_of_their_mean_size": 17.6}, "HSE06 against r²SCAN+rVV10": {"on_each_member's_sign": {"agree": 3, "disagree": 0}, "on_each_pair's_order": {"agree": 2, "disagree": 0, "too_close_to_tell": 1}, "mean_difference": 0.717, "mean_absolute_difference_as_percent_of_the_mean_size": 18.8, "mean_absolute_difference_in_changes_between_members_as_percent_of_their_mean_size": 83.8}}}, {"quantity": "the tetragonal phase's mean static permittivity", "methods_and_checks": ["DFT, for one domain at 0 K, from structures that the learned potential PET-MAD proposed. Each functional has its own relaxations. Against measurements, the static permittivity of stress-free cells in r²SCAN+rVV10 had errors of −31 to +145% (8 values) in HfO2 and its alloys and −11 to +27% (6 values) in ZrO2 and its alloys."], "members": [{"member": "Hf0.5Zr0.5O2", "r²SCAN+rVV10": 46.5, "r²SCAN": 59.8, "PBEsol": 49.3, "LDA": 38.5, "HSE06": 50.7}, {"member": "HfO2", "note": "In r²SCAN and HSE06 the tetragonal cell has distorted with the cell's own period, and only 53 to 57% of the Hf and Zr that could have eight bonds keep them. That can halve its permittivity. The other methods are in a less distorted form. The tetragonal phase's ions don't respond linearly to fields of ±1 MV/cm in r²SCAN+rVV10, so its linear values may hold only for much smaller ones. The tetragonal phase's atoms moved further after its cell was relaxed, which leaves a stress of 0.6 GPa in r²SCAN.", "r²SCAN+rVV10": 58.3, "r²SCAN": 46.1, "PBEsol": 60.3, "LDA": 42.3, "HSE06": 37.4}, {"member": "ZrO2", "r²SCAN+rVV10": 41.0, "r²SCAN": 46.8, "PBEsol": 43.5, "LDA": 35.8, "HSE06": 43.7}], "agreement": {"margin": 0.4, "all methods": {"on_each_member's_sign": {"agree": 3, "disagree": 0}, "on_each_pair's_order": {"agree": 1, "disagree": 2}}, "r²SCAN against r²SCAN+rVV10": {"on_each_member's_sign": {"agree": 3, "disagree": 0}, "on_each_pair's_order": {"agree": 1, "disagree": 2}, "mean_difference": 2.3, "mean_absolute_difference_as_percent_of_the_mean_size": 21.5, "mean_absolute_difference_in_changes_between_members_as_percent_of_their_mean_size": 147.4}, "PBEsol against r²SCAN+rVV10": {"on_each_member's_sign": {"agree": 3, "disagree": 0}, "on_each_pair's_order": {"agree": 3, "disagree": 0}, "mean_difference": 2.43, "mean_absolute_difference_as_percent_of_the_mean_size": 5.0, "mean_absolute_difference_in_changes_between_members_as_percent_of_their_mean_size": 4.6}, "LDA against r²SCAN+rVV10": {"on_each_member's_sign": {"agree": 3, "disagree": 0}, "on_each_pair's_order": {"agree": 3, "disagree": 0}, "mean_difference": -9.73, "mean_absolute_difference_as_percent_of_the_mean_size": 20.0, "mean_absolute_difference_in_changes_between_members_as_percent_of_their_mean_size": 62.4}, "HSE06 against r²SCAN+rVV10": {"on_each_member's_sign": {"agree": 3, "disagree": 0}, "on_each_pair's_order": {"agree": 1, "disagree": 2}, "mean_difference": -4.67, "mean_absolute_difference_as_percent_of_the_mean_size": 19.1, "mean_absolute_difference_in_changes_between_members_as_percent_of_their_mean_size": 145.1}}}, {"quantity": "the monoclinic phase's mean static permittivity", "methods_and_checks": ["DFT, for one domain at 0 K, from structures that the learned potential PET-MAD proposed. Each functional has its own relaxations. Against measurements, the static permittivity of stress-free cells in r²SCAN+rVV10 had errors of −31 to +145% (8 values) in HfO2 and its alloys and −11 to +27% (6 values) in ZrO2 and its alloys."], "members": [{"member": "Hf0.5Zr0.5O2", "r²SCAN+rVV10": 18.1, "r²SCAN": 18.5, "PBEsol": 19.0, "LDA": 18.0, "HSE06": 17.8}, {"member": "HfO2", "r²SCAN+rVV10": 17.0, "r²SCAN": 17.4, "PBEsol": 17.9, "LDA": 17.1, "HSE06": 16.8}, {"member": "ZrO2", "r²SCAN+rVV10": 19.3, "r²SCAN": 19.7, "PBEsol": 20.2, "LDA": 19.0, "HSE06": 19.0}], "agreement": {"margin": 0.2, "all methods": {"on_each_member's_sign": {"agree": 3, "disagree": 0}, "on_each_pair's_order": {"agree": 3, "disagree": 0}}, "r²SCAN against r²SCAN+rVV10": {"on_each_member's_sign": {"agree": 3, "disagree": 0}, "on_each_pair's_order": {"agree": 3, "disagree": 0}, "mean_difference": 0.4, "mean_absolute_difference_as_percent_of_the_mean_size": 2.2, "mean_absolute_difference_in_changes_between_members_as_percent_of_their_mean_size": 0.0}, "PBEsol against r²SCAN+rVV10": {"on_each_member's_sign": {"agree": 3, "disagree": 0}, "on_each_pair's_order": {"agree": 3, "disagree": 0}, "mean_difference": 0.9, "mean_absolute_difference_as_percent_of_the_mean_size": 5.0, "mean_absolute_difference_in_changes_between_members_as_percent_of_their_mean_size": 0.0}, "LDA against r²SCAN+rVV10": {"on_each_member's_sign": {"agree": 3, "disagree": 0}, "on_each_pair's_order": {"agree": 3, "disagree": 0}, "mean_difference": -0.1, "mean_absolute_difference_as_percent_of_the_mean_size": 0.9, "mean_absolute_difference_in_changes_between_members_as_percent_of_their_mean_size": 17.4}, "HSE06 against r²SCAN+rVV10": {"on_each_member's_sign": {"agree": 3, "disagree": 0}, "on_each_pair's_order": {"agree": 3, "disagree": 0}, "mean_difference": -0.267, "mean_absolute_difference_as_percent_of_the_mean_size": 1.5, "mean_absolute_difference_in_changes_between_members_as_percent_of_their_mean_size": 4.3}}}]}